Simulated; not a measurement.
{"formula": "Li8Pb3", "space_group": "R-3m", "property": "pair of antisites", "of": {"defect": "Li and Pb on each other's sites", "charge": 0}, "method": {"name": "r²SCAN supercell, relaxed in a fixed cell", "program": "dft", "known_error": "It wasn't checked against measurement; in our tests larger cells changed it by up to 0.52 eV, and may change it by more where the two atoms aren't neighbours or leave their sites."}, "notes": ["Two nearby atoms of unlike elements, from among Li and Pb, were exchanged in a supercell of 66 atoms that repeats every 9.5 Å, and all atoms were relaxed in the fixed cell.", "An element's sites are numbered in the order in which the structure lists them.", "The values leave out spin–orbit coupling."], "structure": {"cell": {"a": 4.742, "c": 32.027}, "sites": [["Li", "6c", 0, 0, 0.0883], ["Li", "6c", 0, 0, 0.1787], ["Li", "6c", 0, 0, 0.273], ["Li", "6c", 0, 0, 0.362], ["Pb", "3a", 0, 0, 0], ["Pb", "6c", 0, 0, 0.4528]], "relaxed_in": "r²SCAN", "starting_structure": "a measured one from the Crystallography Open Database"}, "values": {"energy_to_exchange_two_nearby_atoms_eV": 0.97}, "ground_state": {"method": "r²SCAN", "program": "dft", "energy_above_hull_meV_per_atom": 0, "magnetic_order": "none"}, "notes_on_the_results": {"notes": ["The cheapest pair is Li4–Pb2 (2.91 Å), whose exchange takes 0.97 eV.", "The mean distance to the atoms that were nearest to each site goes from 2.90 to 3.04 Å with Pb on Li4's site (5 Li and 3 Pb, which end at 2.77 to 3.14 Å) and from 2.94 to 2.93 Å with Li on Pb2's site (6 Li and 2 Pb, which end at 2.69 to 3.03 Å).", "One Pb lies 7.3 Å away, about as far as the supercell reaches, yet its bond to one Li, which is 5.5 Å from the defect, goes from 3.35 to 3.47 Å. So the distortion may be that of the defect and its copies together, and a lone one's may differ. A learned potential (PET-OMat) gave DFT its first guesses, and found no other low minimum by pushing the atoms around this pair, leaving aside any in which it goes back. Also relaxed: Li1–Pb2 (2.91 Å), 0.16 eV higher; Li3–Pb2 (3.33 Å), 0.30 eV higher; Li2–Pb2 (2.96 Å), 0.60 eV higher; Li1–Pb1 (2.83 Å), 0.74 eV higher; Li2–Pb2 (3.33 Å), 0.77 eV higher; Li4–Pb1 (2.89 Å), 0.88 eV higher; Li3–Pb1 (3.35 Å), 1.00 eV higher. That comparison is only on the relaxation's coarser k-points. Further pairs were relaxed only with that potential, which puts Li2–Pb1 (5.66 Å) and another Li2–Pb1 (5.66 Å) higher, though it can misrank them."]}, "run_times": {"this_property": ["The learned potential PET-OMat, relaxations of a supercell with an antisite pair (66 atoms, 10 defect positions): 45 s on 16 vCPUs (AMD EPYC).", "r²SCAN relaxation in a fixed cell, 9 runs (66 atoms, 18 k-points): from 32 s to 49 s (both of those: 4 steps) on 16 vCPUs, summing to 5.9 min.", "r²SCAN single point, 2 runs: 10 s (11 atoms, 720 k-points) and 2.6 min (66 atoms, 120 k-points) on 16 vCPUs (AMD EPYC).", "r²SCAN single point (11 atoms, 108 k-points): 6 s on 4 vCPUs (AMD EPYC).", "Together these used 2.5 vCPU-hours.", "Its runs, timed or not, include those on the perfect crystal."]}}